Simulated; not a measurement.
{"material": "amorphous Ta₅₇Ge₄₃ oxide", "family": "optical oxide films and glasses", "design": {"base": "Ta", "second": "Ge", "second_percent": 43, "third": null, "third_percent": 0, "fourth": null, "fourth_percent": 0}, "nominal_atomic_percent": {"Ge": 13.09, "O": 69.56, "Ta": 17.35}, "method": "One cell of this glass, which learned potentials quenched from the melt and DFT then relaxed. One cell's values scatter about the glass's. Springs kept the hot anions from pairing. So fast a quench leaves more disorder than a real glass has, and the composition may really crystallise or unmix. VASP then calculated the cells in r²SCAN+rVV10 at one k-point, without spin. A cell counts as relaxed if no force is over 0.15 eV/Å. A learned potential proposes how the ions follow a strain or a field, and directions in which it slides are pinned. That can leave one cell's modulus a fifth too high. The moduli are Voigt's averages, an upper bound. Neighbours are counted within 1.32 times the cation's usual distance to its three nearest anions, and their means are over the cations. The mean bond length averages each kind of bond's median. The formation energy is from the elements' crystals and molecules, whose runs had their own cutoff and k-meshes, with no correction. The electrons' responses are plain r²SCAN's. The spectrum is of independent electrons on a finer mesh, with the empty bands raised by HSE06's shift. Tauc's line is fitted where α is 30,000 to 200,000 per cm, and no gap is given where it ends well below the cells' lowest transitions. The index is at 633 nm, from ε∞ in a finite field, with that spectrum's dispersion.", "check_against_measurements": {"summary": "Against measurements on dense films and bulk glasses of oxides and oxynitrides, this method's mean error, and its root-mean-square error in a change, were: density 1% low and 5% (45 cases); Young's modulus 18% low and 21% (29 cases); index 1% high and 3% (34 cases); dielectric constant κ 3% low and 37% (76 cases); Tauc gap 13% low and 23% (31 cases, and 1 with no value). Over amorphous materials of all sorts, they were 1% high and 2% for 50 bond lengths, and 1% high and 13% for 53 coordination numbers. No formation energy or thermal conductivity was compared.", "properties": {"density": {"bar": "met", "least_change_taken_as_resolved": "12%"}, "Young's modulus": {"bar": "missed, with an error in a change of 21% (23% among films), against a bar of 11% and 64% for predicting no change", "least_change_taken_as_resolved": "26%"}, "refractive index": {"bar": "missed, with an error in a change of 4.1% among films, against a bar of 3.5% and 19% for predicting no change", "least_change_taken_as_resolved": "7%"}, "dielectric constant κ": {"bar": "missed, with an error in a change of 37% (45% among films), against a bar of 15% and 90% for predicting no change", "least_change_taken_as_resolved": "57%"}, "Tauc gap": {"bar": "missed, with an error in a change of 23%, against a bar of 9% and 39% for predicting no change", "least_change_taken_as_resolved": "26%"}, "mean bond length": {"bar": "missed, with an error in a change of 2.7% among films, against a bar of 2% and 22% for predicting no change", "least_change_taken_as_resolved": "4%"}, "mean coordination number": {"bar": "missed, with an error in a change of 13% (15% among films), against a bar of 10% and 69% for predicting no change", "least_change_taken_as_resolved": "17%"}}}, "atoms_in_the_cell": {"Ge": 14, "O": 68, "Ta": 16}, "density_g_per_cm3": 5.566, "youngs_modulus_gpa": 53.759, "mean_coordination": 4.7, "mean_bond_length_angstrom": 1.857, "formation_energy_ev_per_atom": -2.439, "static_dielectric_constant": 10.635, "refractive_index": 1.866, "tauc_gap_ev": 5.026, "bulk_modulus_gpa": 26.978, "shear_modulus_gpa": 23.016, "electronic_dielectric_constant": 3.37, "hse06_gap_between_levels_at_gamma_ev": 5.076, "failures": [], "structure_from_the_learned_potential": {"cubic_cell_side_angstrom": 11.578, "positions_angstrom": {"Ge": [[11.178, 2.886, 8.375], [5.298, 8.032, 4.044], [2.48, 3.693, 7.198], [4.798, 7.079, 1.104], [5.189, 10.7, 7.31], [3.468, 6.613, 6.274], [6.722, 1.747, 7.443], [9.284, 7.027, 11.114], [9.464, 1.503, 6.294], [11.112, 8.688, 5.873], [10.021, 5.837, 5.743], [11.333, 3.178, 4.425], [1.159, 10.026, 3.318], [4.269, 11.021, 3.576]], "O": [[6.806, 10.322, 6.694], [6.677, 3.484, 10.439], [10.567, 4.792, 0.595], [7.636, 1.368, 8.862], [8.693, 8.685, 10.848], [3.439, 7.729, 0.252], [0.242, 8.863, 4.277], [4.658, 5.48, 1.899], [4.458, 0.965, 4.448], [6.619, 5.844, 8.619], [11.495, 9.516, 0.104], [4.319, 4.036, 4.058], [10.25, 1.777, 4.728], [8.012, 4.798, 2.263], [10.3, 0.064, 6.786], [0.892, 2.974, 7.207], [9.362, 7.173, 1.306], [5.484, 9.904, 4.226], [10.519, 10.23, 9.408], [4.863, 8.317, 2.359], [11.35, 1.286, 9.053], [9.42, 10.573, 1.571], [2.867, 7.769, 7.419], [6.558, 7.984, 5.346], [6.308, 1.061, 0.173], [9.559, 6.367, 4.125], [10.974, 4.407, 5.596], [3.789, 7.35, 4.701], [2.601, 10.689, 4.029], [8.293, 5.665, 10.801], [3.894, 2.457, 11.32], [8.902, 0.221, 10.898], [3.437, 2.684, 6.191], [11.137, 7.015, 6.359], [10.821, 3.778, 2.91], [6.24, 6.841, 0.149], [4.602, 9.904, 8.837], [3.722, 10.211, 6.534], [4.555, 11.491, 1.901], [1.819, 11.137, 8.395], [10.717, 6.786, 10.199], [6.482, 6.56, 3.244], [4.516, 5.213, 10.711], [9.277, 1.785, 2.231], [0.449, 9.58, 7.035], [6.728, 4.58, 4.872], [8.562, 5.665, 6.661], [9.698, 2.807, 7.426], [0.926, 6.811, 0.447], [8.453, 11.127, 4.234], [5.249, 0.857, 7.529], [9.343, 9.033, 5.873], [1.902, 5.499, 9.712], [5.936, 2.957, 2.122], [11.57, 11.354, 3.147], [8.933, 2.856, 11.541], [1.57, 4.005, 0.09], [7.747, 1.428, 6.054], [5.014, 5.905, 6.628], [1.398, 2.658, 4.368], [3.164, 3.382, 8.766], [2.348, 5.268, 6.411], [6.389, 3.447, 7.403], [8.087, 8.659, 3.38], [2.07, 8.947, 9.921], [1.792, 9.288, 1.89], [11.07, 4.119, 9.531], [3.303, 2.209, 2.373]], "Ta": [[6.464, 5.344, 10.376], [9.713, 0.157, 2.964], [1.667, 8.445, 0.175], [9.455, 3.719, 1.573], [2.834, 9.49, 8.236], [7.689, 1.723, 10.721], [7.697, 9.549, 5.171], [4.743, 1.725, 1.228], [6.705, 5.135, 6.716], [0.349, 5.327, 10.784], [8.358, 6.913, 2.842], [5.858, 4.605, 3.099], [3.065, 4.081, 10.508], [3.303, 2.472, 4.298], [11.509, 11.165, 8.208], [9.794, 10.138, 11.239]]}}, "structure_relaxed_by_dft": {"cubic_cell_side_angstrom": 11.426, "positions_angstrom": {"Ge": [[10.931, 2.917, 8.24], [5.252, 7.81, 4.062], [2.397, 3.495, 7.038], [4.747, 7.015, 1.111], [5.05, 10.544, 7.289], [3.283, 6.442, 6.197], [6.545, 1.78, 7.323], [9.169, 6.976, 10.931], [9.238, 1.479, 6.192], [11.057, 8.609, 5.864], [9.962, 5.763, 5.646], [11.202, 3.063, 4.318], [1.187, 10.068, 3.274], [4.359, 10.824, 3.529]], "O": [[6.684, 10.141, 6.723], [6.63, 3.446, 10.269], [10.461, 4.84, 0.556], [7.581, 1.32, 8.656], [8.495, 8.591, 10.621], [3.47, 7.723, 0.181], [0.32, 8.899, 4.277], [4.525, 5.408, 1.886], [4.685, 0.921, 4.368], [6.554, 5.933, 8.51], [11.333, 9.409, 0.235], [4.187, 3.876, 3.971], [10.028, 1.731, 4.615], [7.906, 4.752, 2.184], [10.152, 0.09, 6.712], [0.835, 2.7, 7.112], [9.251, 7.189, 1.269], [5.46, 9.668, 4.303], [10.433, 10.077, 9.331], [4.793, 8.225, 2.392], [10.992, 1.379, 9.084], [9.152, 10.398, 1.6], [2.641, 7.635, 7.274], [6.482, 7.702, 5.444], [6.289, 0.97, 0.069], [9.51, 6.267, 4.014], [10.885, 4.306, 5.489], [3.694, 7.16, 4.635], [2.604, 10.891, 3.926], [8.26, 5.552, 10.641], [3.886, 2.377, 11.128], [8.877, 0.247, 10.758], [3.413, 2.47, 6.107], [11.138, 6.908, 6.24], [10.754, 3.647, 2.773], [6.255, 6.748, 0.24], [4.402, 9.719, 8.743], [3.592, 10.107, 6.424], [4.691, 11.195, 1.844], [1.79, 11.159, 8.371], [10.641, 6.849, 10.049], [6.363, 6.442, 3.225], [4.495, 5.16, 10.624], [8.983, 1.777, 2.152], [0.556, 9.515, 7.032], [6.6, 4.524, 4.815], [8.496, 5.64, 6.558], [9.468, 2.844, 7.265], [0.982, 6.737, 0.514], [8.316, 10.934, 4.279], [5.103, 0.86, 7.535], [9.278, 8.878, 5.912], [1.999, 5.529, 9.606], [5.883, 2.871, 2.042], [11.366, 11.302, 3.023], [8.97, 2.851, 11.242], [1.495, 3.88, 11.41], [7.523, 1.437, 5.901], [4.804, 5.732, 6.636], [1.381, 2.458, 4.311], [3.111, 3.311, 8.615], [2.188, 5.067, 6.269], [6.325, 3.5, 7.354], [7.922, 8.504, 3.436], [1.927, 8.874, 9.787], [1.896, 9.27, 1.913], [10.938, 4.294, 9.226], [3.26, 1.964, 2.292]], "Ta": [[6.408, 5.315, 10.237], [9.485, 0.187, 2.951], [1.674, 8.396, 0.208], [9.357, 3.687, 1.47], [2.612, 9.389, 8.055], [7.655, 1.715, 10.499], [7.595, 9.348, 5.226], [4.758, 1.596, 1.158], [6.599, 5.199, 6.629], [0.4, 5.359, 10.601], [8.247, 6.798, 2.778], [5.731, 4.495, 3.06], [3.056, 3.997, 10.35], [3.29, 2.237, 4.209], [11.341, 11.159, 8.195], [9.634, 9.987, 11.142]]}}, "run_times": ["melt and quench on the learned potential PET-MAD-S 1.6 (with VASP's single points, to correct its pressure), 6 runs (98 to 102 atoms): 5,612 to 14,751 s each on 4 vCPUs (AMD EPYC, Intel Xeon).", "r²SCAN+rVV10 relaxation in VASP, 6 runs (98 to 102 atoms): 1,117 to 2,859 s each on 16 vCPUs (AMD EPYC, Intel Xeon).", "r²SCAN response to a field in VASP, 4 runs (98 to 102 atoms): 2,785 to 3,146 s each on 16 vCPUs (AMD EPYC, Intel Xeon).", "r²SCAN+rVV10 force constants in VASP, 4 runs (98 to 102 atoms): 1,202 to 2,083 s each on 16 vCPUs (AMD EPYC).", "r²SCAN+rVV10 elastic constants in VASP, 6 runs (98 to 102 atoms): 1,736 to 2,415 s each on 16 vCPUs (AMD EPYC, Intel Xeon).", "HSE06 levels in VASP, 4 runs (98 to 102 atoms): 250 to 414 s each on 16 vCPUs (AMD EPYC, Intel Xeon).", "r²SCAN optical spectrum in VASP, 4 runs (98 to 102 atoms): 761 to 931 s each on 16 vCPUs (AMD EPYC, Intel Xeon).", "r²SCAN response to a field in VASP (again, by damped steps, as the Born charges had missed their sum rule) (98 atoms): 4,878 s on 16 vCPUs (AMD EPYC)."]}